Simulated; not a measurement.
{"formula": "Sc2CoAgGa4", "space_group": "Amm2", "property": "electric field gradients and quadrupole couplings", "method": {"name": "r²SCAN", "program": "dft", "known_error": "In our tests on 74 crystals, none a known magnet or with a U, 83 quadrupole couplings lay typically 10% from the measured ones, but small ones can be far off, and in four salts with nearly degenerate d orbitals Fe's Mössbauer splittings were mostly 1.6 to 3 times too large."}, "notes": ["The gradients are for atoms at rest. Vzz is the tensor's principal value of largest size. A coupling is the size of eQVzz/h, for the isotope's tabulated quadrupole moment Q (Stone, IAEA, INDC(NDS)-0833, 2021). A site's number counts its element's sites in the structure's order.", "The gradients are those of the magnetic state, whose order, uneven filling of the orbitals or slight distortion can give a site a gradient or an asymmetry that the structure's symmetry forbids. Where it makes a site's atoms differ, the largest is given. An NQR line leaves out the hyperfine field of that order, which would split it.", "The remaining notes are on the crystal's structure and ground state.", "r²SCAN puts the magnetic metals Cr, Fe and Co too low in energy beside many of their compounds, so one that has been made can seem unstable, most of all where that element is among its competing phases."], "caution": "Some of these results are doubtful; see the notes after them.", "structure": {"cell": {"a": 6.475, "b": 4.167, "c": 9.753}, "sites": [["Sc", "2a", 0, 0, 0], ["Sc", "2b", 0.5, 0, 0.1579], ["Co", "2a", 0, 0, 0.2766], ["Ag", "2b", 0.5, 0, 0.8708], ["Ga", "4c", 0.1905, 0, 0.7035], ["Ga", "4c", 0.2857, 0, 0.441]], "relaxed_in": "r²SCAN", "starting_structure": "a calculated one from the Open Quantum Materials Database"}, "values": {"sites": {"Sc1": {"Vzz_1e21_V_per_m2": -2.45, "asymmetry": 0.75, "isotope": "45Sc", "quadrupole_coupling_size_MHz": 13.0, "highest_NQR_line_MHz": 2.62}, "Sc2": {"Vzz_1e21_V_per_m2": -0.65, "asymmetry": 0.09, "isotope": "45Sc", "quadrupole_coupling_size_MHz": 3.46, "highest_NQR_line_MHz": 0.74}, "Co": {"Vzz_1e21_V_per_m2": 3.32, "asymmetry": 0.1, "isotope": "59Co", "quadrupole_coupling_size_MHz": 33.8, "highest_NQR_line_MHz": 7.23}, "Ag": {"Vzz_1e21_V_per_m2": 5.24, "asymmetry": 0.37}, "Ga1": {"Vzz_1e21_V_per_m2": 6.7, "asymmetry": 0.42, "Vzz_axis": "at 73° to its shortest bond (to Ga)", "isotope": "69Ga", "quadrupole_coupling_size_MHz": 27.7, "highest_NQR_line_MHz": 14.3}, "Ga2": {"Vzz_1e21_V_per_m2": -2.8, "asymmetry": 0.92, "Vzz_axis": "at 21° to its shortest bond (to Co)", "isotope": "69Ga", "quadrupole_coupling_size_MHz": 11.6, "highest_NQR_line_MHz": 6.55}}}, "ground_state": {"method": "r²SCAN", "program": "dft", "energy_above_hull_meV_per_atom": 84, "magnetic_order": "antiferromagnetic", "kind_of_order_is_decided_in_this_method": false}, "notes_on_the_results": {"notes": ["By Löwdin's projections, Ga1's p orbital along the axis of Vzz holds 0.75 electrons, and the two across it 0.89 each on average; Ga2's p orbital along the axis of Vzz holds 0.85 electrons, and the two across it 0.84 each on average. These counts move charge from anions to cations, so they compare only between sites with like neighbours, and to about 0.03 electron. In our tests an imbalance of under 0.2 electron followed the gradient poorly.", "At Sc1, Sc2, Co and Ag, a coarser mesh of k-points may change the gradient by up to a quarter, or by 0.04 × 10²¹ V/m² where it is small.", "Where the asymmetry is near 1, Vzz's sign and axis say little.", "The remaining notes are on the crystal's structure and ground state.", "The magnetic order is undecided, since the lowest states are too close to rank with confidence. Only some starts reach its moments, and DFT often gives such a metal moments that the real one lacks, so this one's may not be real."]}, "run_times": {"this_property": ["r²SCAN single point with electric field gradients, 2 runs (16 atoms, spin-polarised): 3.0 min (700 k-points) and 3.1 min (350 k-points) on 16 vCPUs.", "r²SCAN single point (16 atoms, 400 k-points, spin-polarised): 2.4 min on 16 vCPUs (AMD EPYC).", "Together these used 2.3 vCPU-hours."]}}